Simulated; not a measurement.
{"material": "amorphous Hf₀.₆Pr₀.₄O₁.₃₁N₀.₃₃ on monolayer MoSe₂", "family": "amorphous insulators on monolayer channels", "design": {"channel": "MoSe2", "host": "Hf", "guest": "Pr", "share": 0.4, "nitrogen": 0.2}, "what": "one periodic stack of amorphous Hf₀.₆Pr₀.₄O₁.₃₁N₀.₃₃ and monolayer MoSe₂, with two interfaces", "formula": "Hf27Mo12Pr18H8N16O61Se24", "method": "A stack is periodic, with one perfect trigonal prismatic sheet of 12 formula units between the two faces of a film of the insulator. The film was melted and quenched alone by the learned potential PET-MAD, with every mass set to 25 u, and four hydrogens on each face, which extra anions balance (two H₂O in an oxide). Restraints kept it within 21 Å, the anions apart, and each hydrogen on an anion near its face. That potential, with D3's dispersion, laid the sheet on the film and set the stack's height. Then r²SCAN+rVV10 relaxed its atoms for up to about eight steps at Γ, and r²SCAN at one other k-point lined up the sheet and the film's middle by the potentials at their atoms. The insulator's edges are medians over 6 cells of the glass alone, which PET-MAD quenched and r²SCAN relaxed. They are from PBE0 with 1/ε∞ of exact exchange, in one snapshot of PET-MAD's zero-point and 300 K vibrations. The sheet is cut from the 2H crystal, as r²SCAN+rVV10 relaxes that. Its edges are the free sheet's in HSE06, each moved as spin–orbit coupling moves r²SCAN's. The code is our DFT code, but for the crystal, the spin–orbit shifts and the glass's ε∞, which are VASP's.", "check_against_measurements": {"summary": "This method failed its check, against 20 barriers for holes by photoemission on MoS₂ and WS₂ of one or more layers. A change of insulator was 1.31 eV off (root mean square), where 0.5 was allowed and predicting no change gives 1.28. The values were 1.0 eV off, and the worst, one each of TiO₂ and ZnO, 2.5 eV. Three changes of channel on silica were 0.95 eV off, against 0.57. Six conduction edges by internal photoemission were from 0.4 eV too low to 1.4 eV too high. These figures are from before hydrogen was tethered to the anions in the melt. The channel's gap, which the barrier for electrons subtracts, is unchecked, as are the density, the permittivity and the bonds.", "properties": {}}, "known_limit": "Where our DFT code holds a lanthanide's 4f shell in the core, it uses pslibrary's PAW files with an added f projector. That projector was set by agreement with VASP, so a repeat in VASP isn't wholly independent.", "caveats": ["The barriers rest on the dipoles of the film's faces, which the potential and the assumed amount of hydrogen set, and the standard errors leave that out. The potential feels no long-range field, and nothing keeps a film unpolarised. So a stack's barriers are for the film's middle, between faces whose own can differ by 2 eV. An insulator that is grown on a sheet may meet it quite differently, and its screening of the sheet's gap isn't included.", "A stack has a gap if r²SCAN gives it over 0.3 eV at its one k-point. The others are averaged in, and the mean is unsound if they are the majority.", "The learned potential treated Pr as La. DFT has Pr with its 4f shell in the core, so the edges leave out any 4f levels.", "By our own rule, a cell is partly crystallised if its cations' strongest Bragg peak is over half a perfect crystal's. Glassy ones have 0.15 to 0.4 of it, and some lie between.", "The hybrid's gaps of these glasses can miss those of real films by about 2 eV either way. Silica's is 9.9 eV against a measured 8.9 (Afanas'ev and Stesmans, 2000).", "The quick quench leaves defects in some films, such as molecules of water, or silicon with under four anions."], "this_stack": {"electron_barrier_ev": 2.505, "hole_barrier_ev": 0.087, "r2scan_gap_at_one_k_point_ev": 1.049}, "mean_of_all_stacks": {"electron_barrier_ev": 2.563, "hole_barrier_ev": 0.029, "percent_with_a_gap": 93.75}, "partly_crystallised": false, "strongest_bragg_peak_of_the_cations": 0.361, "closest_pair_across_without_hydrogen": {"atoms": "Se–O", "angstrom": 2.91}, "hydrogens_on_no_anion": 0, "oxygens_with_two_or_more_hydrogens": 0, "quench_ps": 13.8, "structure_from_learned_potential": {"lattice_angstrom": [[11.46, 0.0, 0.0], [-5.73, 9.924, 0.0], [0.0, 0.0, 24.463]], "sites_fractional": [["Mo", 0.1729, 0.6604, 0.0624], ["Se", 0.8422, 0.3288, 0.9941], ["Se", 0.8401, 0.3285, 0.1293], ["Mo", 0.3396, 0.9945, 0.0625], ["Se", 0.0075, 0.6628, 0.995], ["Se", 0.0068, 0.6596, 0.1305], ["Mo", 0.1716, 0.1591, 0.0647], ["Se", 0.8431, 0.8292, 0.9967], ["Se", 0.8407, 0.8287, 0.1315], ["Mo", 0.3382, 0.4943, 0.0637], ["Se", 0.007, 0.16, 0.9966], ["Se", 0.0052, 0.1619, 0.1312], ["Mo", 0.506, 0.8298, 0.0633], ["Se", 0.174, 0.4936, 0.9947], ["Se", 0.1725, 0.4949, 0.1311], ["Mo", 0.5087, 0.3299, 0.0613], ["Se", 0.1712, 0.9934, 0.9961], ["Se", 0.1759, 0.9947, 0.1318], ["Mo", 0.6751, 0.6624, 0.0631], ["Se", 0.3357, 0.3249, 0.9972], ["Se", 0.3427, 0.329, 0.1307], ["Mo", 0.8401, 0.9947, 0.0638], ["Se", 0.5061, 0.663, 0.9976], ["Se", 0.5062, 0.6624, 0.1304], ["Mo", 0.6752, 0.1624, 0.0615], ["Se", 0.3396, 0.8276, 0.9946], ["Se", 0.3384, 0.8277, 0.1302], ["Mo", 0.8412, 0.4952, 0.0619], ["Se", 0.5069, 0.1617, 0.9941], ["Se", 0.5093, 0.1642, 0.1277], ["Mo", 0.0081, 0.828, 0.0642], ["Se", 0.6755, 0.4974, 0.9942], ["Se", 0.6743, 0.4944, 0.1293], ["Mo", 0.0074, 0.3283, 0.0628], ["Se", 0.6736, 0.9932, 0.9949], ["Se", 0.6723, 0.9965, 0.1306], ["O", 0.3871, 0.902, 0.4881], ["N", 0.6039, 0.2372, 0.439], ["N", 0.65, 0.6423, 0.2461], ["Pr", 0.7842, 0.6478, 0.4092], ["O", 0.2595, 0.495, 0.3726], ["O", 0.7944, 0.922, 0.6736], ["Hf", 0.1744, 0.4462, 0.501], ["Hf", 0.9891, 0.9964, 0.3072], ["Hf", 0.8072, 0.2936, 0.5888], ["O", 0.5763, 0.0333, 0.6603], ["O", 0.5381, 0.6608, 0.7907], ["Hf", 0.6324, 0.6016, 0.8391], ["O", 0.5239, 0.3092, 0.249], ["N", 0.1641, 0.6089, 0.4774], ["O", 0.7362, 0.1255, 0.3533], ["Hf", 0.053, 0.2305, 0.7266], ["N", 0.2028, 0.223, 0.7693], ["Hf", 0.6913, 0.7652, 0.7272], ["Hf", 0.8707, 0.1899, 0.2894], ["Pr", 0.6846, 0.8893, 0.3673], ["O", 0.4144, 0.0205, 0.2289], ["O", 0.5679, 0.4786, 0.4656], ["O", 0.107, 0.6338, 0.2942], ["O", 0.8407, 0.4956, 0.3804], ["Pr", 0.3685, 0.0606, 0.4356], ["O", 0.5276, 0.4178, 0.8018], ["N", 0.0141, 0.6006, 0.7478], ["Pr", 0.5648, 0.2493, 0.7793], ["O", 0.2975, 0.1185, 0.8739], ["O", 0.678, 0.7667, 0.8856], ["Hf", 0.9612, 0.909, 0.641], ["N", 0.0946, 0.4416, 0.5759], ["N", 0.2984, 0.627, 0.7153], ["O", 0.337, 0.808, 0.618], ["O", 0.563, 0.6132, 0.6827], ["O", 0.2719, 0.4999, 0.8239], ["O", 0.5706, 0.7739, 0.5614], ["Pr", 0.0597, 0.5419, 0.3867], ["Pr", 0.7878, 0.1972, 0.45], ["O", 0.7235, 0.2059, 0.2531], ["O", 0.9619, 0.7201, 0.4725], ["O", 0.1351, 0.9706, 0.279], ["Hf", 0.4866, 0.4645, 0.2753], ["O", 0.0505, 0.1903, 0.2689], ["N", 0.0177, 0.3633, 0.7692], ["Pr", 0.4854, 0.0043, 0.5712], ["Hf", 0.737, 0.0579, 0.6997], ["Hf", 0.7299, 0.926, 0.523], ["O", 0.4959, 0.6991, 0.3976], ["O", 0.4281, 0.1779, 0.524], ["Pr", 0.53, 0.8325, 0.8471], ["O", 0.7016, 0.5367, 0.5557], ["Hf", 0.9696, 0.8798, 0.5085], ["O", 0.0266, 0.8306, 0.5792], ["N", 0.382, 0.5602, 0.49], ["Pr", 0.333, 0.6012, 0.6208], ["N", 0.1014, 0.1122, 0.6554], ["N", 0.8275, 0.3827, 0.5157], ["Pr", 0.3309, 0.2419, 0.5921], ["O", 0.0372, 0.3105, 0.4485], ["O", 0.867, 0.8377, 0.3548], ["O", 0.2851, 0.7544, 0.3834], ["O", 0.0748, 0.8725, 0.8195], ["O", 0.3233, 0.4833, 0.2712], ["O", 0.0086, 0.3482, 0.3307], ["N", 0.9021, 0.23, 0.6585], ["Hf", 0.0989, 0.1648, 0.4518], ["O", 0.6435, 0.9507, 0.4559], ["O", 0.4644, 0.0062, 0.8661], ["O", 0.6236, 0.2685, 0.5911], ["O", 0.2832, 0.7776, 0.8127], ["N", 0.801, 0.7373, 0.7919], ["N", 0.4099, 0.2521, 0.6836], ["O", 0.7558, 0.2944, 0.8541], ["Pr", 0.3802, 0.861, 0.7085], ["O", 0.9081, 0.0204, 0.47], ["Pr", 0.2359, 0.31, 0.8643], ["O", 0.1447, 0.0204, 0.4743], ["O", 0.8425, 0.725, 0.6841], ["Hf", 0.5683, 0.6015, 0.5297], ["Hf", 0.2364, 0.108, 0.7165], ["Pr", 0.6625, 0.4819, 0.6478], ["O", 0.8907, 0.0789, 0.7629], ["Hf", 0.3283, 0.1046, 0.2739], ["Hf", 0.8618, 0.205, 0.8226], ["Pr", 0.8898, 0.9384, 0.8552], ["O", 0.7345, 0.0168, 0.8505], ["O", 0.0019, 0.1877, 0.8663], ["Hf", 0.5515, 0.0456, 0.282], ["Hf", 0.1811, 0.318, 0.3284], ["O", 0.1004, 0.8984, 0.7015], ["Pr", 0.3851, 0.4581, 0.7391], ["O", 0.742, 0.2005, 0.7535], ["O", 0.6012, 0.8878, 0.7455], ["N", 0.5586, 0.4918, 0.351], ["Pr", 0.639, 0.324, 0.3499], ["O", 0.8164, 0.9922, 0.285], ["Hf", 0.9693, 0.7482, 0.7518], ["Pr", 0.3301, 0.6787, 0.3014], ["O", 0.4765, 0.4847, 0.8956], ["Hf", 0.1751, 0.5748, 0.7791], ["Hf", 0.3623, 0.7337, 0.4518], ["Hf", 0.4273, 0.4951, 0.4119], ["Hf", 0.0628, 0.262, 0.6078], ["O", 0.2023, 0.3718, 0.6633], ["Hf", 0.2679, 0.941, 0.8333], ["O", 0.7372, 0.1023, 0.5508], ["O", 0.3436, 0.0316, 0.7643], ["Hf", 0.8924, 0.4105, 0.7156], ["O", 0.7251, 0.4167, 0.7285], ["O", 0.5318, 0.8705, 0.2976], ["O", 0.0558, 0.1254, 0.3691], ["O", 0.877, 0.4645, 0.6361], ["O", 0.3166, 0.2655, 0.3003], ["Hf", 0.6259, 0.3478, 0.5088], ["Pr", 0.008, 0.6102, 0.5458], ["O", 0.2797, 0.2966, 0.4139], ["O", 0.894, 0.9561, 0.571], ["O", 0.1525, 0.2474, 0.5336], ["O", 0.4532, 0.4719, 0.5897], ["N", 0.4413, 0.0937, 0.3349], ["O", 0.7482, 0.7633, 0.4912], ["H", 0.7409, 0.6775, 0.2647], ["H", 0.5859, 0.3133, 0.2213], ["H", 0.0388, 0.5881, 0.2669], ["H", 0.6662, 0.7061, 0.2148], ["H", 0.5183, 0.0738, 0.8928], ["H", 0.3483, 0.1379, 0.9076], ["H", 0.4785, 0.5364, 0.927], ["H", 0.7669, 0.3255, 0.8913]]}, "structure_after_r2scan": {"lattice_angstrom": [[11.46, 0.0, 0.0], [-5.73, 9.924, 0.0], [0.0, 0.0, 24.463]], "sites_fractional": [["Mo", 0.1257, 0.6703, 0.0665], ["Se", 0.7929, 0.3383, 0.9997], ["Se", 0.7917, 0.3378, 0.1356], ["Mo", 0.2907, 0.0032, 0.0664], ["Se", 0.9584, 0.6718, 0.9996], ["Se", 0.9604, 0.6702, 0.1359], ["Mo", 0.1236, 0.1701, 0.0684], ["Se", 0.7952, 0.8396, 0.0006], ["Se", 0.7925, 0.8379, 0.1362], ["Mo", 0.291, 0.5037, 0.0669], ["Se", 0.9573, 0.1702, 0.0003], ["Se", 0.9575, 0.1712, 0.1366], ["Mo", 0.4578, 0.8391, 0.067], ["Se", 0.1243, 0.5027, 0.9988], ["Se", 0.1263, 0.5048, 0.1354], ["Mo", 0.4593, 0.3391, 0.0657], ["Se", 0.1222, 0.0036, 0.9998], ["Se", 0.1273, 0.0053, 0.1363], ["Mo", 0.6267, 0.6716, 0.0674], ["Se", 0.2883, 0.3349, 0.9994], ["Se", 0.2931, 0.338, 0.1352], ["Mo", 0.7917, 0.0046, 0.0682], ["Se", 0.4592, 0.6726, 0.9999], ["Se", 0.4574, 0.6714, 0.1347], ["Mo", 0.6259, 0.1707, 0.0672], ["Se", 0.2911, 0.8373, 0.9981], ["Se", 0.2903, 0.837, 0.1348], ["Mo", 0.7927, 0.5048, 0.0678], ["Se", 0.4599, 0.1711, 0.999], ["Se", 0.457, 0.1714, 0.133], ["Mo", 0.9598, 0.8379, 0.0687], ["Se", 0.6295, 0.5064, 0.9995], ["Se", 0.6243, 0.5036, 0.1352], ["Mo", 0.9588, 0.3376, 0.0678], ["Se", 0.6265, 0.0046, 0.9993], ["Se", 0.6239, 0.0041, 0.1357], ["O", 0.3754, 0.9052, 0.4841], ["N", 0.6156, 0.2363, 0.4408], ["N", 0.6186, 0.643, 0.2536], ["Pr", 0.7949, 0.6311, 0.4065], ["O", 0.2746, 0.4713, 0.3703], ["O", 0.8126, 0.9256, 0.6721], ["Hf", 0.202, 0.4542, 0.4976], ["Hf", 0.0018, 0.9868, 0.31], ["Hf", 0.8002, 0.279, 0.593], ["O", 0.6005, 0.0465, 0.6562], ["O", 0.5519, 0.6604, 0.7864], ["Hf", 0.6409, 0.6015, 0.8367], ["O", 0.5477, 0.2959, 0.2499], ["N", 0.1853, 0.611, 0.4748], ["O", 0.7523, 0.1283, 0.3563], ["Hf", 0.0669, 0.2334, 0.725], ["N", 0.2143, 0.2189, 0.7674], ["Hf", 0.7041, 0.7616, 0.7225], ["Hf", 0.8792, 0.1777, 0.2902], ["Pr", 0.7082, 0.8935, 0.3771], ["O", 0.4275, 0.0065, 0.229], ["O", 0.5919, 0.4811, 0.4639], ["O", 0.1616, 0.6299, 0.2908], ["O", 0.8646, 0.4873, 0.3771], ["Pr", 0.3705, 0.0735, 0.4352], ["O", 0.5288, 0.4088, 0.8059], ["N", 0.0322, 0.6036, 0.7469], ["Pr", 0.5719, 0.2478, 0.7704], ["O", 0.2902, 0.0956, 0.8787], ["O", 0.6867, 0.7664, 0.8825], ["Hf", 0.9756, 0.9097, 0.6374], ["N", 0.1401, 0.4631, 0.5754], ["N", 0.3182, 0.6347, 0.7143], ["O", 0.3594, 0.8147, 0.6136], ["O", 0.5723, 0.609, 0.6795], ["O", 0.2876, 0.4954, 0.8193], ["O", 0.5951, 0.7678, 0.5661], ["Pr", 0.0893, 0.5402, 0.3824], ["Pr", 0.8078, 0.203, 0.4537], ["O", 0.734, 0.1949, 0.2531], ["O", 0.9674, 0.6995, 0.4717], ["O", 0.1431, 0.953, 0.2811], ["Hf", 0.4954, 0.4386, 0.2751], ["O", 0.0533, 0.1697, 0.2632], ["N", 0.0333, 0.3657, 0.7677], ["Pr", 0.4937, 0.006, 0.5629], ["Hf", 0.7527, 0.0608, 0.6982], ["Hf", 0.7399, 0.9231, 0.5227], ["O", 0.5208, 0.6842, 0.3895], ["O", 0.4352, 0.175, 0.5241], ["Pr", 0.5451, 0.8372, 0.8373], ["O", 0.7246, 0.543, 0.5541], ["Hf", 0.9744, 0.8561, 0.5076], ["O", 0.0343, 0.8161, 0.5782], ["N", 0.4087, 0.5686, 0.4866], ["Pr", 0.3617, 0.6082, 0.6189], ["N", 0.1209, 0.1145, 0.6509], ["N", 0.8362, 0.3719, 0.5207], ["Pr", 0.3417, 0.2424, 0.5911], ["O", 0.0521, 0.3194, 0.4458], ["O", 0.8803, 0.8331, 0.3602], ["O", 0.3138, 0.7458, 0.3808], ["O", 0.089, 0.875, 0.8143], ["O", 0.3295, 0.4569, 0.2642], ["O", 0.0254, 0.3453, 0.3223], ["N", 0.9197, 0.2324, 0.657], ["Hf", 0.0993, 0.1628, 0.4514], ["O", 0.608, 0.9092, 0.4635], ["O", 0.4918, 0.0275, 0.8516], ["O", 0.6234, 0.2683, 0.592], ["O", 0.2998, 0.7763, 0.816], ["N", 0.8109, 0.7351, 0.7891], ["N", 0.4294, 0.2579, 0.6861], ["O", 0.7738, 0.2993, 0.8537], ["Pr", 0.3988, 0.8671, 0.7032], ["O", 0.8894, 0.0374, 0.4603], ["Pr", 0.2576, 0.3052, 0.8597], ["O", 0.1324, 0.0079, 0.4709], ["O", 0.8508, 0.7221, 0.6812], ["Hf", 0.5893, 0.6037, 0.528], ["Hf", 0.2493, 0.1077, 0.7133], ["Pr", 0.6737, 0.4824, 0.6454], ["O", 0.9053, 0.0809, 0.7627], ["Hf", 0.3365, 0.0841, 0.2751], ["Hf", 0.8807, 0.2108, 0.8223], ["Pr", 0.9018, 0.9403, 0.8482], ["O", 0.75, 0.022, 0.8487], ["O", 0.0211, 0.1916, 0.8664], ["Hf", 0.5634, 0.0341, 0.2839], ["Hf", 0.1893, 0.3112, 0.3164], ["O", 0.1093, 0.8968, 0.698], ["Pr", 0.3965, 0.4565, 0.7374], ["O", 0.7573, 0.2039, 0.7524], ["O", 0.6133, 0.8891, 0.7422], ["N", 0.5671, 0.4655, 0.3501], ["Pr", 0.6604, 0.3108, 0.3501], ["O", 0.8274, 0.9807, 0.2909], ["Hf", 0.9802, 0.746, 0.7481], ["Pr", 0.3804, 0.6642, 0.3065], ["O", 0.4838, 0.4924, 0.8973], ["Hf", 0.1951, 0.5799, 0.7777], ["Hf", 0.3887, 0.7473, 0.4514], ["Hf", 0.441, 0.4819, 0.4124], ["Hf", 0.0854, 0.2778, 0.6063], ["O", 0.223, 0.3748, 0.664], ["Hf", 0.281, 0.9398, 0.8296], ["O", 0.7387, 0.0955, 0.5488], ["O", 0.3533, 0.0251, 0.759], ["Hf", 0.9065, 0.4148, 0.7154], ["O", 0.7423, 0.4274, 0.7284], ["O", 0.5615, 0.8719, 0.302], ["O", 0.0797, 0.1288, 0.367], ["O", 0.8862, 0.4585, 0.6355], ["O", 0.3249, 0.2465, 0.2978], ["Hf", 0.6371, 0.3466, 0.5089], ["Pr", 0.0239, 0.5976, 0.5459], ["O", 0.2978, 0.2846, 0.4295], ["O", 0.9085, 0.9502, 0.5655], ["O", 0.1549, 0.2417, 0.5335], ["O", 0.4711, 0.4684, 0.5859], ["N", 0.4499, 0.0793, 0.3362], ["O", 0.7646, 0.767, 0.4853], ["H", 0.7016, 0.7036, 0.2763], ["H", 0.6147, 0.2892, 0.2282], ["H", 0.0953, 0.5748, 0.2641], ["H", 0.617, 0.7027, 0.2235], ["H", 0.5593, 0.0924, 0.8762], ["H", 0.3543, 0.1241, 0.9084], ["H", 0.4885, 0.5555, 0.9244], ["H", 0.7906, 0.3422, 0.889]]}, "definitions": "The barrier for holes is the channel's valence edge less the insulator's, and that for electrons is the insulator's conduction edge less the channel's. By our own rule, the glass's valence edge passes over one filled level for every 20 anions, which in oxides usually puts it 0.2 to 0.7 eV under the highest, and with nitrogen can put it further. Its conduction edge passes over up to as many empty levels that are spread over fewer than ten atoms.", "run_times": ["r²SCAN and HSE06 on the channel in our DFT code, 2 runs (3 to 12 atoms): 10 to 58 s each on 16 vCPUs (AMD EPYC).", "melt, quench and vibrations of the glass with PET-MAD, 6 runs (100 atoms): 880 to 1,924 s each on 4 vCPUs (AMD EPYC, Intel Xeon).", "r²SCAN relaxation of the glass in our DFT code, 6 runs (100 atoms): 159 to 1,098 s each on 16 vCPUs (AMD EPYC).", "levels of the glass in our DFT code, once with HSE06 and twice with dielectric-dependent PBE0, 6 runs (100 atoms): 478 to 856 s each on 16 vCPUs (AMD EPYC, Intel Xeon).", "melt and quench of the film with PET-MAD, 16 runs (130 atoms): 857 to 2,210 s each on 4 vCPUs (AMD EPYC, Intel Xeon).", "relaxation of the sheet on the film with PET-MAD and D3, 16 runs (166 atoms): 291 to 896 s each on 4 vCPUs (AMD EPYC, Intel Xeon).", "r²SCAN+rVV10 relaxation of the stack in our DFT code, 16 runs (166 atoms): 149 to 264 s each on 16 vCPUs (AMD EPYC, Intel Xeon)."]}